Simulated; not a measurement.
{"formula": "Pd4AuAl", "space_group": "Cmmm", "property": "orbital make-up of the electronic states", "method": {"name": "r²SCAN, with Löwdin's projections of the states", "program": "our DFT code", "known_error": "In our tests on 61 crystals, our DFT code and VASP agreed within 0.05 eV on a centre and 1 point on a share nine times in ten, but another choice of orbitals often changes a share by 10 to 60% of itself, and typically moves a centre by 0.1 eV, or by 0.3 for an early metal's d and 0.7 for a metal's p."}, "notes": ["Our DFT code projects the states on free atoms' orbitals, made orthogonal by Löwdin's method, and our own script averages over energy, so counts and shares are approximate.", "A shell's centre is the mean energy of the middle 80% of its filled states, over all its element's atoms, and its marks are the means around their 10% and 90% points. Its count includes its share of the bonds, so a formally empty shell has one too.", "Energies are from the Fermi level, and states are counted down to −12 eV, or −17 for Al 3p. A shell may have gaps between its marks, so its centre is a mean and needn't be a level. Weight in a distant band can pull a mark far out, and the centre too.", "Densities of states are of both spins, and are converged to about 5%, except beside narrow peaks and in dips. Those at the Fermi level are averaged over about 0.1 eV, so beside a steep edge they take in its tail.", "The rest of the states lies in shells that aren't named, such as most elements' outer s, or in no orbital, as between the atoms. Most metals' empty p shells aren't projected on, so their neighbours' counts and shares take in part of that weight.", "These states are calculated without spin–orbit coupling, which would split Au 5d."], "values": {"filled_shells": {"Pd 4d": {"electrons_per_atom": 9.4, "centre_eV": -2.59, "lower_mark_eV": -4.9, "upper_mark_eV": -0.8}, "Au 5d": {"electrons_per_atom": 9.6, "centre_eV": -4.73, "lower_mark_eV": -6.0, "upper_mark_eV": -1.7}, "Al 3p": {"electrons_per_atom": 2.0, "centre_eV": -4.25, "lower_mark_eV": -6.7, "upper_mark_eV": -1.2}}, "states_at_the_fermi_level_per_eV_per_atom": 0.35, "mean_states_per_eV_per_atom_in_ranges_from_the_fermi_level": {"−1.5 to 0 eV": 1.23, "−0.3 to 0 eV": 0.5, "0 to 0.3 eV": 0.37, "0 to 1.5 eV": 0.3}, "shares_at_the_fermi_level_percent": {"Pd 4d": 61, "Al 3p": 9, "Au 5d": 5, "the rest": 24}, "states_at_the_fermi_level_per_eV_per_atom_of_its_element": {"Pd 4d": 0.32, "Au 5d": 0.11, "Al 3p": 0.19}}, "structure": {"cell": {"a": 4.053, "b": 11.122, "c": 4.014}, "sites": [["Pd", "4i", 0, 0.3371, 0], ["Pd", "4j", 0, 0.1633, 0.5], ["Au", "2a", 0, 0, 0], ["Al", "2c", 0.5, 0, 0.5]], "relaxed_in": "r²SCAN", "starting_structure": "a calculated one from the Alexandria database"}, "ground_state": {"method": "r²SCAN", "program": "our DFT code", "energy_above_hull_meV_per_atom": 53, "magnetic_order": "none"}, "notes_on_the_results": {"notes": ["Within 1.5 eV of the Fermi level the density of states, per eV and atom and averaged over about 0.1 eV, is highest (1.76) at −1.15 eV. Within 1.5 eV of the Fermi level it is lowest (0.26) at +0.95 eV."]}, "run_times": {"this_property": ["Our DFT code, r²SCAN single point with density of states (6 atoms, 9×9×9 k-mesh, 4,624-point k-mesh for the density of states): 29 s on 16 vCPUs (Intel Xeon)."]}}